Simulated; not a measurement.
{"formula": "HgZnS2", "space_group": "Cm", "property": "point defect", "of": {"defect": "S vacancy", "site": ["S", "2a", 0.4386, 0, 0.7799]}, "method": {"name": "HSE06 supercell at one k-point, with the atoms held where r²SCAN left them after a search in PBEsol, and corrected for its size", "program": "VASP 6.6.1, with our DFT code for the band gap and the permittivities, and pydefect 0.10.1 for the correction", "known_error": "Seven anion vacancies' levels were 0.5 eV from measured ones on average."}, "notes": ["VASP then ran HSE06 on three of the defect's structures and on the perfect cell, with the atoms held. Those are the states that were stable in r²SCAN or might become so, and the hybrid hasn't tested any other charge. The valence-band top is the perfect cell's highest level, moved by r²SCAN's step from its k-point to the true top, and the gap of 1.5 eV is HSE06's by our DFT code. These values leave out spin–orbit coupling, which hardly changes the ground state's gap."], "caution": "The crystal's structure or ground state is in some doubt; see the notes after the results.", "values": {"host_band_gap_eV": 1.52, "stable_charges": [2, 0], "transition_levels": [{"charges": "+2/0", "above_valence_band_eV": 0.94, "below_conduction_band_eV": 0.58}]}, "structure": {"cell": {"a": 13.21, "b": 3.96, "c": 6.98, "beta": 99.4}, "sites": [["Hg", "2a", 0, 0, 0], ["Hg", "2a", 0.2428, 0, 0.7271], ["Zn", "2a", 0.4916, 0, 0.4785], ["Zn", "2a", 0.7483, 0, 0.2392], ["S", "2a", 0.1968, 0, 0.0686], ["S", "2a", 0.4386, 0, 0.7799], ["S", "2a", 0.6703, 0, 0.5165], ["S", "2a", 0.9279, 0, 0.317]], "relaxed_in": "r²SCAN", "starting_structure": "a calculated one from the Alexandria database"}, "ground_state": {"method": "r²SCAN", "program": "our DFT code", "energy_above_hull_meV_per_atom": 29, "magnetic_order": "none"}, "notes_on_the_results": {"notes": ["Charges from +2 to −2 were calculated, in a supercell of 48 atoms whose images lie 10.6 Å apart. There, at one mean-value k-point, away from Γ, VASP relaxed 17 defect structures with PBEsol, and then, with r²SCAN, the best at each charge that the defect held. A relaxation stops, often at its first step in the second functional, once it is predicted to gain under 4 meV more in the first or 8 meV in the second, and that gain is counted. One that runs out of steps may have up to 50 meV left. The size correction (after Kumagai and Oba) uses a static permittivity of 12.5 to 16.0 by axis. Of three sites it is on the one that is lowest at a charge of +2, by 0.24 and 0.39 eV in PBEsol. Its other charges were started only there, and on another site its levels may differ. Of the four sites that S has, only three were calculated.", "As the Fermi level rises through the gap, the defect's charge goes from +2 to 0. (+2/0) lies 0.94 eV above the valence-band top and 0.58 eV below the conduction-band bottom. It takes more than one electron at once (negative U), and there the charge +1 lies 0.54 eV higher by a hydrogen-like estimate. No negative state was found to be stable in the gap (though the crossing (0/−2) lies only 0.37 eV inside the conduction band).", "Counting from the valence-band top, the study from r²SCAN's energies, in the same gap, has (+2/0) at 0.78 eV.", "At a charge of +2, its nearest Zn (at first 2.32 Å away) moves about 0.6 Å outwards, and its 3 nearest Hg (at first 2.55 Å away) move about 0.5 Å outwards. At a charge of 0, its nearest Zn (at first 2.32 Å away) moves about 0.55 Å outwards, and its 3 nearest Hg (at first 2.55 Å away) move about 0.65 Å inwards.", "The remaining notes are on the crystal's structure and ground state.", "Without spin–orbit coupling, a narrow gap in r²SCAN of a compound of Sb, Te, Hg or Tl can be too wide as well as too narrow."]}, "run_times": {"this_property": ["Our DFT code, r²SCAN single point (8 atoms, 60 k-points): 12 s on 4 vCPUs (Intel Xeon).", "Our DFT code, HSE06 single point (8 atoms, 80 k-points): 56 s on 16 vCPUs (Intel Xeon).", "Our DFT code, r²SCAN single point with band energies (8 atoms, 135 k-points, bands at 4 k-points): 21 s on 4 vCPUs (Intel Xeon).", "Our DFT code, r²SCAN DFPT Γ-point phonons, permittivity and Born charges with their ground state (8 atoms, 128 k-points, further k-points of its own for the field's response): 67 s on 16 vCPUs (AMD EPYC).", "pydefect, finite-size charge corrections, 19 runs: 2 to 4 s each on 4 vCPUs, summing to 40 s.", "Its runs, timed or not, include those on the perfect crystal, and the semilocal search for the defect's structures."]}}